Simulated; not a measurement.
{"formula": "ZnInAsTe", "space_group": "R3m", "property": "Seebeck coefficient against doping and temperature", "of": {"carriers": "holes"}, "method": {"name": "Boltzmann equation at a constant relaxation time, on r²SCAN's bands with spin–orbit coupling and without rVV10", "program": "The DFT code and BoltzTraP2 26.3.1", "known_error": "In our tests on 18 doped crystals with gaps under 1 eV in r²SCAN, it missed 76 measured coefficients by 24 μV/K in the median, and nine in ten by under 100."}, "notes": ["BoltzTraP2 interpolated the bands from 187 k-points that symmetry leaves distinct, and misses further points near the edges by about 2 meV.", "The undoped values hang on the gap, and the coefficient above all on the assumption that electrons and holes have the same relaxation time. At 300 and 600 K they hold only for a perfect crystal, since a real one's defects can outnumber so few carriers. At 300 K the coefficient can be tens of μV/K off, since the sums count no state over 18 kT from the Fermi level.", "Each mass is that of one parabolic band with as many holes and the same conductivity or Seebeck coefficient. Those are of the holes alone, and count the undoped crystal's own among them.", "The values without an axis are for grains of all orientations side by side.", "While one sign of carrier conducts, the coefficient depends on how the relaxation time changes with energy, and not on its length. The second set of values has scattering in proportion to the density of states, which in doped crystals missed measurements by more, nearly always falling short, and sometimes had the wrong sign.", "Doping only moves the Fermi level in the static crystal's bands, which is crude at 10²¹ per cm³. Phonon drag and polarons are left out, and whether the crystal can be so doped or so heated isn't calculated.", "The remaining notes are on the crystal's structure and ground state.", "Without spin–orbit coupling, a narrow gap in r²SCAN+rVV10 of a compound of Sb, Te, Hg or Tl can be too wide as well as too narrow.", "With spin–orbit coupling a gap in r²SCAN+rVV10 is usually too narrow, so it needn't be nearer the real one than the gap without."], "caution": "Some of these results are doubtful; see the notes after them.", "structure": {"cell": {"a": 4.303, "c": 21.095}, "sites": [["Zn", "3a", 0, 0, 0], ["In", "3a", 0, 0, 0.4875], ["As", "3a", 0, 0, 0.1149], ["Te", "3a", 0, 0, 0.6227]], "relaxed_in": "r²SCAN+rVV10", "starting_structure": "a calculated one, made by putting other elements into a structure from the Materials Project or the Crystallography Open Database and relaxing it with the learned potential PET-OMat"}, "values": {"net_doping_per_cm3": [1e+18, 1e+19, 1e+20, 1e+21], "seebeck_coefficient_microvolt_per_K": {"300 K": [456, 262, 101, 33], "600 K": [525, 357, 176, 66], "900 K": [22, 398, 232, 97]}, "seebeck_coefficient_with_scattering_by_density_of_states_microvolt_per_K": {"300 K": [393, 206, 61, 10], "600 K": [-79, 282, 118, 22], "900 K": [-310, -66, 154, 38]}, "seebeck_coefficient_by_axis_microvolt_per_K": {"a": {"300 K": [453, 260, 100, 34], "600 K": [521, 356, 176, 67], "900 K": [-8, 396, 232, 98]}, "c": {"300 K": [461, 266, 101, 32], "600 K": [532, 358, 176, 64], "900 K": [92, 403, 231, 94]}}, "conductivity_over_relaxation_time_1e18_per_ohm_m_s": {"300 K": [0.055, 0.55, 5.3, 43], "600 K": [0.054, 0.53, 5.1, 42], "900 K": [0.15, 0.51, 4.8, 42]}, "conductivity_over_relaxation_time_by_axis_1e18_per_ohm_m_s": {"a": {"300 K": [0.054, 0.54, 5.2, 42], "600 K": [0.053, 0.51, 4.9, 42], "900 K": [0.15, 0.5, 4.7, 41]}, "c": {"300 K": [0.057, 0.58, 5.7, 45], "600 K": [0.057, 0.56, 5.4, 44], "900 K": [0.14, 0.54, 5.1, 43]}}, "undoped_seebeck_coefficient_microvolt_per_K": {"300 K": -651, "600 K": -314, "900 K": -204}, "undoped_seebeck_coefficient_with_scattering_by_density_of_states_microvolt_per_K": {"300 K": -818, "600 K": -396, "900 K": -258}, "undoped_seebeck_coefficient_by_axis_microvolt_per_K": {"a": {"300 K": -668, "600 K": -330, "900 K": -220}, "c": {"300 K": -611, "600 K": -276, "900 K": -162}}, "undoped_conductivity_over_relaxation_time_1e18_per_ohm_m_s": {"300 K": 7e-05, "600 K": 0.024, "900 K": 0.21}, "undoped_conductivity_over_relaxation_time_by_axis_1e18_per_ohm_m_s": {"a": {"300 K": 7.4e-05, "600 K": 0.026, "900 K": 0.23}, "c": {"300 K": 6.2e-05, "600 K": 0.021, "900 K": 0.18}}, "undoped_carriers_of_each_sign_per_cm3": {"300 K": 140000000000000.0, "600 K": 5.5e+16, "900 K": 5.7e+17}, "fermi_level_below_the_valence_band_top_eV": {"300 K": [-0.07, 0.0, 0.1, 0.38], "600 K": [-0.2, -0.07, 0.08, 0.37], "900 K": [-0.33, -0.17, 0.03, 0.36]}, "conductivity_mass_in_electron_masses": {"300 K": [0.51, 0.51, 0.53, 0.65], "600 K": [0.53, 0.54, 0.55, 0.66], "900 K": [0.57, 0.57, 0.58, 0.68]}, "seebeck_mass_in_electron_masses": {"300 K": [0.75, 0.75, 0.78, 1.1], "600 K": [0.8, 0.8, 0.83, 1.1], "900 K": [0.87, 0.87, 0.9, 1.2]}, "highest_power_factor_over_relaxation_time_1e10_W_per_m_K2_s": {"300 K": 5.5, "600 K": 18, "900 K": 39}, "doping_at_that_power_factor_per_cm3": {"300 K": 7e+19, "600 K": 1e+21, "900 K": 1e+21}, "seebeck_coefficient_at_that_power_factor_microvolt_per_K": {"300 K": 124, "600 K": 66, "900 K": 97}, "with_a_coefficient_of_at_least_100_microvolt_per_K": {"highest_power_factor_over_relaxation_time_1e10_W_per_m_K2_s": {"600 K": 18, "900 K": 39}, "doping_at_that_power_factor_per_cm3": {"600 K": 4e+20, "900 K": 9e+20}, "seebeck_coefficient_at_that_power_factor_microvolt_per_K": {"600 K": 101, "900 K": 102}}, "gap_of_these_bands_eV": 0.5}, "ground_state": {"method": "r²SCAN+rVV10", "program": "dft", "energy_above_hull_meV_per_atom": 10, "magnetic_order": "none"}, "notes_on_the_results": {"notes": ["The undoped crystal's own electrons and holes change the coefficient by 10 μV/K or more up to 10¹⁸ per cm³ at 600 K and up to 10¹⁹ at 900 K, and the second set's often at heavier doping and lower temperature too. Those values hang on the gap, and on giving electrons and holes the same relaxation time. r²SCAN usually makes a gap too narrow. HSE06 gives these bands a gap of 0.81 eV.", "The bands have a gap of 0.50 eV, against a gap of 0.68 eV without spin–orbit coupling.", "Within 0.3 eV of their top, the valence bands have maxima at Γ (one valley) and at Γ (one valley, 0.02 eV lower).", "The highest power factor is sought among the dopings of 10¹⁷ to 10²¹ per cm³ that give the coefficient the carriers' own sign, and leave the Fermi level within 0.5 eV of the gap. At 600 and 900 K it is still rising at one of those limits. At 600 and 900 K its coefficient is under 100 μV/K in size, so the carriers' own conduction of heat would leave a poor thermoelectric."]}, "run_times": {"this_property": ["r²SCAN single point, 2 runs (4 atoms): 5 s (108 k-points) and 6 s (392 k-points) on 4 vCPUs.", "r²SCAN single point with band energies, 4 runs (4 atoms, 196 k-points): from 8 s (bands at 12 k-points) to 19 s (bands at 150 k-points) on 4 vCPUs (Intel Xeon), summing to 45 s.", "r²SCAN+SOC single point with band energies, 2 runs (4 atoms, 196 k-points): 17 s (bands at 18 k-points) and 30 s (bands at 48 k-points) on 4 vCPUs (AMD EPYC).", "r²SCAN+SOC single point with band energies, 2 runs (4 atoms, 196 k-points): 11 s (bands at 68 k-points) and 15 s (bands at 81 k-points) on 16 vCPUs (AMD EPYC).", "BoltzTraP2, band interpolation and Boltzmann transport (4 atoms, 10 bands, 187 irreducible k-points): 15 s on 4 vCPUs (AMD EPYC).", "BoltzTraP2, band interpolation and search for valleys (4 atoms, 10 bands, 187 irreducible k-points): 13 s on 4 vCPUs (AMD EPYC).", "Together these used 16 vCPU-minutes."]}}